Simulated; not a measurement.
{"formula": "Lu4B3C4", "space_group": "P-1", "property": "electric field gradients and quadrupole couplings", "method": {"name": "r²SCAN", "program": "dft", "known_error": "In our tests on 74 crystals, 83 quadrupole couplings of various elements lay typically 10% from the measured ones, and within 25% four times in five, though small ones can be far off."}, "notes": ["The gradients are for atoms at rest. Vzz is the tensor's principal value of largest size. A coupling is the size of eQVzz/h, for the isotope's tabulated quadrupole moment Q (Stone, IAEA, INDC(NDS)-0833, 2021). A site's number counts its element's sites in the structure's order.", "Spin–orbit coupling is left out, which can move the gradients at and beside Lu. In our tests it moved some heavy elements' by next to nothing, and Bi's in Bi₂Se₃ by over half.", "The remaining notes are on the crystal's structure and ground state.", "The crystal's structure is within 0.1 Å of space group C2/m."], "structure": {"cell": {"a": 3.396, "b": 3.483, "c": 11.775, "alpha": 92.38, "beta": 98, "gamma": 90.02}, "sites": [["Lu", "2i", 0.1775, 0.9795, 0.3496], ["Lu", "2i", 0.4231, 0.5469, 0.8578], ["B", "1a", 0, 0, 0], ["B", "2i", 0.269, 0.5055, 0.5405], ["C", "2i", 0.0681, 0.9462, 0.1237], ["C", "2i", 0.3315, 0.5234, 0.6692]], "relaxed_in": "r²SCAN", "starting_structure": "a calculated one from the Materials Project"}, "values": {"sites": {"Lu1": {"Vzz_1e21_V_per_m2": 16.8, "asymmetry": 0.13, "isotope": "175Lu", "quadrupole_coupling_size_MHz": 1421, "highest_NQR_line_MHz": 304}, "Lu2": {"Vzz_1e21_V_per_m2": 25.6, "asymmetry": 0.11, "isotope": "175Lu", "quadrupole_coupling_size_MHz": 2163, "highest_NQR_line_MHz": 463}, "B1": {"Vzz_1e21_V_per_m2": -3.07, "asymmetry": 0.04, "Vzz_axis": "towards a neighbouring C", "isotope": "11B", "quadrupole_coupling_size_MHz": 3.01, "highest_NQR_line_MHz": 1.51}, "B2": {"Vzz_1e21_V_per_m2": -1.82, "asymmetry": 0.32, "Vzz_axis": "towards a neighbouring C", "isotope": "11B", "quadrupole_coupling_size_MHz": 1.79, "highest_NQR_line_MHz": 0.91}, "C1": {"Vzz_1e21_V_per_m2": -0.74, "asymmetry": 0.13}, "C2": {"Vzz_1e21_V_per_m2": -2.35, "asymmetry": 0.28}}}, "ground_state": {"method": "r²SCAN", "program": "dft", "energy_above_hull_meV_per_atom": 0, "magnetic_order": "none"}, "notes_on_the_results": {"notes": ["By Löwdin's projections, B1's p orbital along the axis of Vzz holds 0.91 electrons, and the two across it 0.72 each on average; B2's p orbital along the axis of Vzz holds 0.87 electrons, and the two across it 0.79 each on average. These counts move charge from anions to cations, so they compare only between sites with like neighbours, and to about 0.03 electron. In our tests an imbalance of under 0.2 electron followed the gradient poorly.", "At Lu1, Lu2, C1 and C2, a coarser mesh of k-points may change the gradient by up to a quarter, or by 0.04 × 10²¹ V/m² where it is small."]}, "run_times": {"this_property": ["r²SCAN single point with electric field gradients, 2 runs (11 atoms): 32 s (720 k-points) and 46 s (1,440 k-points) on 16 vCPUs (AMD EPYC).", "r²SCAN single point (11 atoms, 720 k-points): 32 s on 16 vCPUs (AMD EPYC).", "Together these used 29 vCPU-minutes."]}}